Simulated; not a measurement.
{"formula": "Li2Si3O7", "space_group": "Pbcm", "property": "lattice thermal conductivity", "of": {"temperature_K": 600}, "method": {"name": "the phonons' Boltzmann equation with three-phonon, four-phonon and isotope scattering, and wave-like tunnelling between branches, on forces from r²SCAN", "program": "The DFT code, phono3py 4.13 and FourPhonon 1.3, with our own scripts for the force constants", "known_error": "In our test of r²SCAN near 300 K on 7 crystals with such strongly damped phonons, it was typically a factor of 1.4 from the measured value, and mostly too low."}, "notes": ["The conductivity is a mean over directions, for the perfect lattice as it is at 0 K, whether or not that survives to this temperature.", "The force constants were fitted to the forces in 36 randomly displaced supercells, with Born charges found by perturbation theory with r²SCAN.", "The strongest bonds set the cubic forces' share, which says little of a loosely held atom.", "The carriers' medians are weighted by the heat that each mode carries, and that of the free path needn't be the product of the other two. These medians follow whichever modes still carry the heat, so more scattering can raise them.", "Branches are counted from the lowest at each wavevector.", "The phonons' mesh has 105 wavevectors, and a listed mode's share of the heat is that of all its equivalent wavevectors together. The modes nearest Γ also stand for the longer waves that the mesh misses, so their shares, and those of the lowest frequencies, depend on the mesh. The four-phonon rates are sampled at random, so the lifetime and share of a mode that is scattered mostly that way can be far off.", "Tunnelling between branches is in the conductivity, and is left out of the shares of the heat and of the medians.", "An element's sites are numbered in the order in which the structure lists them.", "Wavevectors q are in the reciprocal axes of the conventional cell.", "The remaining notes are on the crystal's structure and ground state.", "The gap in r²SCAN is typically 20 to 30% too narrow, by our tests."], "caution": "Some of these results are doubtful; see the notes after them.", "values": {"conductivity_W_per_m_K": 2.7, "conductivity_by_axis_W_per_m_K": {"a": 2.3, "b": 3.0, "c": 2.8}, "isotopically_pure_conductivity_W_per_m_K": 2.8, "conductivity_in_100_nm_grains_W_per_m_K": 2.6, "conductivity_by_axis_within_one_100_nm_grain_W_per_m_K": {"a": 2.2, "b": 2.9, "c": 2.6}, "frequency_below_which_heat_is_carried_in_100_nm_grains_cm-1": {"50%": 147, "90%": 591}, "percent_of_heat_by_the_lowest_three_branches_in_100_nm_grains": 24, "lattice_thermal_diffusivity_mm2_per_s": 0.92, "isochoric_heat_capacity_MJ_per_m3_K": 2.96, "heat_carriers": {"median_free_path_nm": 2.5, "median_speed_km_per_s": 2.8, "median_lifetime_ps": 0.93, "percent_of_heat_capacity_that_carries_half_the_heat": 2.8}, "frequency_below_which_heat_is_carried_cm-1": {"50%": 125, "90%": 548}, "percent_of_heat_by_frequency_cm-1": {"0 to 100": 44, "100 to 200": 20, "200 to 300": 16, "300 to 400": 7, "400 to 500": 2, "500 to 600": 2, "600 to 700": 3, "700 to 800": 2, "over 800": 4}, "percent_of_heat_by_branch": {"1": 10, "2": 10, "3": 9, "4": 4, "5": 7, "6": 1, "7 to 144": 59}, "modes_that_carry_the_most_heat": [{"branch": 5, "at": "q = (0, 1/7, 1/3)", "equivalent_wavevectors": 4, "frequency_cm-1": 79, "speed_km_per_s": 5.8, "lifetime_ps": 4.5, "percent_of_heat": 4.6}, {"branch": 1, "at": "q = (0, 0, 1/3)", "equivalent_wavevectors": 2, "frequency_cm-1": 21, "speed_km_per_s": 3.6, "lifetime_ps": 35, "percent_of_heat": 4.0}, {"branch": 3, "at": "q = (1/5, 0, 0)", "equivalent_wavevectors": 2, "frequency_cm-1": 54, "speed_km_per_s": 4.1, "lifetime_ps": 10, "percent_of_heat": 3.7}, {"branch": 3, "at": "q = (1/5, 0, 1/3)", "equivalent_wavevectors": 4, "frequency_cm-1": 56, "speed_km_per_s": 3.2, "lifetime_ps": 7.9, "percent_of_heat": 2.9}, {"branch": 2, "at": "q = (0, 0, 1/3)", "equivalent_wavevectors": 2, "frequency_cm-1": 24, "speed_km_per_s": 4.3, "lifetime_ps": 16, "percent_of_heat": 2.5}, {"branch": 2, "at": "q = (0, 1/7, 0)", "equivalent_wavevectors": 2, "frequency_cm-1": 49, "speed_km_per_s": 4.8, "lifetime_ps": 5.1, "percent_of_heat": 2.1}, {"branch": 2, "at": "q = (1/5, 1/7, 0)", "equivalent_wavevectors": 4, "frequency_cm-1": 56, "speed_km_per_s": 2.9, "lifetime_ps": 6.4, "percent_of_heat": 1.7}, {"branch": 1, "at": "q = (1/5, 1/7, 1/3)", "equivalent_wavevectors": 8, "frequency_cm-1": 55, "speed_km_per_s": 3.4, "lifetime_ps": 2.6, "percent_of_heat": 1.7}], "heat_capacity_weighted_anharmonic_linewidth_percent_of_frequency": 4.9, "that_linewidth_without_four_phonon_scattering_percent": 2.7, "cubic_forces_at_classical_thermal_displacements_percent_of_harmonic": 20, "four_phonon_percent_of_heat_carrying_phonons_scattering": 32, "tunnelling_percent_of_conductivity": 42}, "structure": {"cell": {"a": 5.977, "b": 4.87, "c": 19.673}, "sites": [["Li", "8e", 0.1446, 0.0595, 0.0438], ["Si", "4d", 0.1514, 0.5824, 0.25], ["Si", "8e", 0.3536, 0.5546, 0.1039], ["O", "4d", 0.0758, 0.9011, 0.25], ["O", "8e", 0.1602, 0.0458, 0.5552], ["O", "8e", 0.2995, 0.5154, 0.1839], ["O", "8e", 0.4121, 0.6186, 0.5899]], "relaxed_in": "r²SCAN", "starting_structure": "a measured one from the Crystallography Open Database"}, "ground_state": {"method": "r²SCAN", "program": "dft", "energy_above_hull_meV_per_atom": 1, "magnetic_order": "none"}, "notes_on_the_results": {"notes": ["The conductivity would be 42% higher without four-phonon scattering, and unchanged in the relaxation-time approximation.", "Our own correction for the longest sound waves, which phono3py's mesh samples poorly, gives 6% of the conductivity.", "The grains' walls are taken to scatter every phonon. The conductivity in grains includes 1.1 W/(m K) of tunnelling, which was calculated again with the walls' scattering added to the modes' widths. The values by axis within one grain include tunnelling.", "Tunnelling isn't calculated again for the mean values without four-phonon scattering and with one isotope of each element, but is held at 1.1 W/(m K).", "By the fitted force constants, the lowest optical mode at Γ is 57 cm⁻¹, moving the atoms mostly along b, with 59% of its kinetic energy on O (25% on O2 and 20% on O4) and 31% on Si (30% on Si2); and the lowest mode of the waves that double the cell, at q = (1/2, 0, 0), is 16 cm⁻¹, with 77% of its kinetic energy on O (40% on O3 and 17% on O1) and 16% on Si (14% on Si2). Under 40 cm⁻¹ the fit can be off by tens of cm⁻¹, and can hide a weak instability. A mode can be low because its atoms are heavy, so these shares needn't show which atom is held most loosely.", "At 600 K its phonons are strongly damped. Heat then also shifts their frequencies, which is left out, and can change the value by a third or more.", "In its harmonic spectrum, by frozen waves, a mode at Γ or on the zone's boundary is too soft, beside the calculation's noise, to be sure of its frequency or that it's real."]}, "run_times": {"this_property": ["Drawing of randomly displaced supercells: 4 s on 4 vCPUs (Intel Xeon).", "r²SCAN single point, 40 runs: from 11 s (144 atoms, 3 k-points) to 31 s (240 atoms, 3 k-points) on 16 vCPUs (AMD EPYC), summing to 13 min.", "r²SCAN DFPT permittivity and Born charges with their ground state (48 atoms, 16 k-points, further k-points of its own for the field's response): 26 s on 16 vCPUs (AMD EPYC).", "phono3py and FourPhonon, phonon Boltzmann transport with three-phonon scattering and randomly sampled four-phonon processes, after a fit of force constants to given forces (48 atoms, 105 three-phonon q-points): 14 min on 16 vCPUs (AMD EPYC).", "Together these used 7.3 vCPU-hours."]}}